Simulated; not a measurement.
{"formula": "ZrWMn", "space_group": "Imma", "property": "orbital make-up of the electronic states", "method": {"name": "r²SCAN, with Löwdin's projections of the states", "program": "our DFT code", "known_error": "In our tests on 61 crystals, our DFT code and VASP agreed within 0.05 eV on a centre and 1 point on a share nine times in ten, but another choice of orbitals often changes a share by 10 to 60% of itself, and typically moves a centre by 0.1 eV, or by 0.3 for an early metal's d and 0.7 for a metal's p."}, "notes": ["Our DFT code projects the states on free atoms' orbitals, made orthogonal by Löwdin's method, and our own script averages over energy, so counts and shares are approximate.", "A shell's centre is the mean energy of the middle 80% of its filled states, over all its element's atoms, and its marks are the means around their 10% and 90% points. Its count includes its share of the bonds, so a formally empty shell has one too.", "Energies are from the Fermi level, and states are counted down to −12 eV, or −17 for Zr 4d and W 5d. A shell may have gaps between its marks, so its centre is a mean and needn't be a level. Weight in a distant band can pull a mark far out, and the centre too.", "Densities of states are of both spins, and are converged to about 5%, except beside narrow peaks and in dips. Those at the Fermi level are averaged over about 0.1 eV, so beside a steep edge they take in its tail.", "The rest of the states lies in shells that aren't named, such as most elements' outer s, or in no orbital, as between the atoms. Most metals' empty p shells aren't projected on, so their neighbours' counts and shares take in part of that weight.", "These states are calculated without spin–orbit coupling, which would split W 5d.", "The remaining notes are on the crystal's structure and ground state.", "r²SCAN can give a metal moments that are too large, or that the real one lacks, and can choose the wrong order."], "structure": {"cell": {"a": 5.188, "b": 5.291, "c": 7.388}, "sites": [["Zr", "4e", 0, 0.25, 0.6258], ["W", "4c", 0.25, 0.25, 0.25], ["Mn", "4a", 0, 0, 0]], "relaxed_in": "r²SCAN", "starting_structure": "a calculated one, made by putting other elements into a structure from the Materials Project or the Crystallography Open Database and relaxing it with the learned potential PET-OMat"}, "values": {"filled_shells": {"Zr 4d": {"electrons_per_atom": 3.1, "centre_eV": -1.91, "lower_mark_eV": -4.1, "upper_mark_eV": -0.5}, "W 5d": {"electrons_per_atom": 5.1, "centre_eV": -2.4, "lower_mark_eV": -4.2, "upper_mark_eV": -0.9}, "Mn 3d": {"electrons_per_atom": 5.7, "centre_eV": -2.21, "lower_mark_eV": -3.8, "upper_mark_eV": -0.8}}, "states_at_the_fermi_level_per_eV_per_atom": 0.52, "mean_states_per_eV_per_atom_in_ranges_from_the_fermi_level": {"−1.5 to 0 eV": 1.08, "−0.3 to 0 eV": 0.52, "0 to 0.3 eV": 0.68, "0 to 1.5 eV": 0.9}, "shares_at_the_fermi_level_percent": {"Zr 4d": 30, "Mn 3d": 30, "W 5d": 25, "the rest": 15}, "states_at_the_fermi_level_per_eV_per_atom_of_its_element": {"Zr 4d": 0.47, "W 5d": 0.39, "Mn 3d": 0.47}}, "ground_state": {"method": "r²SCAN", "program": "our DFT code", "energy_above_hull_meV_per_atom": 72, "magnetic_order": "antiferromagnetic"}, "notes_on_the_results": {"notes": ["Within 1.5 eV of the Fermi level the density of states, per eV and atom and averaged over about 0.1 eV, is highest (1.54) at −1.30 eV. Within 1.5 eV of the Fermi level it is lowest (0.50) at −0.10 eV."]}, "run_times": {"this_property": ["Our DFT code, r²SCAN single point with density of states (12 atoms, 245 k-points, 1,521-point k-mesh for the density of states, spin-polarised): 49 s on 16 vCPUs (AMD EPYC)."]}}